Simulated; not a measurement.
{"subject": "Diffusion of one Mo adatom on Al(111) with Ni in a quarter of its top layer", "series": ["Adatoms on Al(111) with Ni in a quarter of its top layer, in which the adatom changes", "Mo adatoms on Al(111), with a solute in a quarter of its top layer, in which the solute changes"], "method": {"r²SCAN+rVV10": "Plane-wave PAW in the DFT code, with a cutoff of 510 eV (the middle of a smooth one), 3 × 3 k-points centred on Γ, Gaussian smearing of 0.15 eV extrapolated to zero, and a dipole correction. Spin is collinear, with a free moment. Each site and saddle is converged to 0.03 eV/Å on DFT's own forces, and each saddle's DFT curvature along its path is negative or nearly zero, unless a doubt says otherwise. Forces had an SCF tolerance of 1e-6 eV an atom, which is looser than the default. Each energy had the default, and the program's search for lower electronic states.", "PBEsol": "Converged in the same way at its own lattice constant (+0.6%), with a cutoff of 420 eV. r²SCAN+rVV10's points didn't give its barriers, so it had a search of its own, from those paths.", "RPBE": "Converged in the same way at its own lattice constant (+1.9%), with a cutoff of 420 eV. r²SCAN+rVV10's points didn't give its barriers, so it had a search of its own, from those paths.", "search": "The learned potential PET-OMat-S v1.0.0, corrected to this case's 73 r²SCAN+rVV10 points, proposed the structures. From 9 unlike places it found 3 sites and traced 12 paths between sites. Exchange with the surface's atoms isn't covered. Every energy here is DFT's, but which sites a saddle joins, and the stability of each point in other directions, rest on that corrected potential.", "left_out": "The energies have no zero-point or thermal part, and no spin–orbit coupling. The cell is neutral, and the surface has no defects but those named."}, "known_errors": ["No measurement on a strained, capped, alloyed or partly covered metal was compared. Against 87 measured barriers on flat faces, mostly of metals, r²SCAN+rVV10's median error is 26% (0.08 eV), more often too high than too low, which misses our mark of 20%. Between cases that share an adatom or a substrate and differ by over 0.1 eV, it has the right order in 169 of 186 pairs, with a mean error of 47% of the mean difference. The measurements have errors too, and those of different laboratories sometimes differ severalfold. On the 67 that all three have, the median errors are 25% in r²SCAN+rVV10, 26% in PBEsol and 19% in RPBE.", "Against 26 measured adsorption energies of metal atoms, nearly all on metals, r²SCAN+rVV10's median error is 26% (0.53 eV; always guessing the measured median gives 15%), and it binds too strongly in 21. That misses our mark of 10%.", "A harder search from other starts, begun on another potential, was made for 24 random cases of this sort. It changed none of 31 barriers by over 0.03 eV, and 2 more had a value in only one of the searches. Rearranged structures are only met by chance, and it met one over 0.1 eV below the usual search's lowest in 1 of those cases. In one its lowest site was 1.6 eV (20%) higher.", "In 15 random cases on flat metals, two more layers with a finer k-mesh and more vacuum changed barriers by a mean of 0.01 eV (2% of their mean size) and at most 0.03 eV, and adsorption energies by a mean of 0.04 eV (1% or less of their mean size) and at most 0.14 eV. In 1 case the larger cell gave no barrier. In one more the two cells' lowest sites were unlike structures, 2.8 eV apart.", "In 11 random cases on flat metals, a wider cell changed barriers by a mean of 0.01 eV (3% of their mean size) and at most 0.07 eV, and adsorption energies by a mean of 0.04 eV (1% of their mean size) and at most 0.11 eV. In one more the two cells' lowest sites were unlike structures, 1.1 eV apart."], "meanings": "An adsorption energy is from the clean slab and the free atom, and is negative where the atom binds. A barrier for hopping is the highest saddle on the lowest route that was found from the adatom's lowest site to a copy of it, less that site's energy. A structure counts as rearranged, and not as a site, if an atom of the slab has left its place, or if the adatom lies over 2 Å below where it would touch the slab from above (by covalent radii).", "doubts": ["Some of these results are doubtful; see the notes after them."], "energies_eV": {"adsorption energy": {"PBEsol": -4.727}}, "not_found": ["r²SCAN+rVV10 has no barrier for hopping in the easiest direction, as the paths that were tried lead down into a rearranged structure.", "PBEsol has no barrier for hopping in the easiest direction, as it didn't converge on a saddle at the top of the path.", "RPBE has no barrier for hopping in the easiest direction, as the paths that were tried lead down into a rearranged structure.", "PBEsol has no barrier for hopping in any other direction, as the paths that were tried lead down into a rearranged structure.", "The adsorption energy isn't given in r²SCAN+rVV10 and RPBE, as the adatom seems to set off a change of the whole top layer, which the clean slab lacks.", "The adsorption energy in the rearranged structure isn't given in r²SCAN+rVV10, as the adatom seems to set off a change of the whole top layer, which the clean slab lacks."], "sites_and_saddles_in_r²SCAN+rVV10": {"lowest site": {"nearest_neighbours_A": "3 Al at 2.59", "height_over_the_clean_slab's_outermost_atom_A": 1.98, "most_displaced_atom_of_the_slab": "Ni, by 1.11 Å, with its neighbours 1 Al at 2.30, 1 Al at 2.38, 1 Al at 2.41, 1 Al at 2.49, 1 Al at 2.50, 1 Al at 2.54, 1 Al at 2.70, 1 Al at 2.73 Å", "adatom's_Hirshfeld_moment_muB": 3.13, "cell's_moment_muB": 3.09, "atoms_around_the_adatom_A": "Mo 0.00 0.00 0.00; Al 1.95 0.29 -1.67; Al -1.24 1.53 -1.68; Al -0.74 -1.84 -1.67; Al -0.01 0.00 -4.04; Al 1.58 -2.30 -3.53; Al 3.01 2.94 -1.60; Al 1.19 2.53 -3.54; Al -4.06 1.12 -1.62; Al 1.03 -4.09 -1.60"}, "other site 1": {"energy_over_the_lowest_site_eV": 0.354, "place": "an fcc hollow (above no atom of the second layer)", "nearest_neighbours_A": "3 Al at 2.58", "height_over_the_clean_slab's_outermost_atom_A": 2.07, "most_displaced_atom_of_the_slab": "Al, by 0.41 Å", "adatom's_Hirshfeld_moment_muB": 3.23, "cell's_moment_muB": 2.72, "atoms_around_the_adatom_A": "Mo 0.00 0.00 0.00; Al 1.67 -0.54 -1.89; Al -1.31 -1.17 -1.89; Al -0.37 1.72 -1.88; Ni -0.24 -3.58 -2.43; Ni 3.22 1.59 -2.43; Ni -2.98 2.00 -2.43"}, "stationary point that is probably a saddle": {"energy_over_the_lowest_site_eV": 0.406, "place": "an fcc hollow (above no atom of the second layer)", "nearest_neighbours_A": "2 Al at 2.57, 1 Al at 2.59", "height_over_the_clean_slab's_outermost_atom_A": 2.06, "most_displaced_atom_of_the_slab": "Ni, by 0.47 Å", "adatom's_Hirshfeld_moment_muB": 3.28, "cell's_moment_muB": 2.79, "atoms_around_the_adatom_A": "Mo 0.00 0.00 0.00; Al -1.37 -1.06 -1.90; Al 0.12 1.72 -1.91; Al 1.57 -0.70 -1.93; Ni 2.80 1.82 -2.42; Ni -0.23 -3.55 -2.42"}, "rearranged structure": {"energy_over_the_lowest_site_eV": -4.279, "nearest_neighbours_A": "1 Al at 2.52, 2 Al at 2.55, 2 Al at 2.60, 1 Al at 2.66, 1 Al at 2.67, 1 Al at 2.70, 1 Al at 2.94, 1 Ni at 2.99", "height_over_the_clean_slab's_outermost_atom_A": -0.39, "most_displaced_atom_of_the_slab": "Al, by 2.60 Å, with its neighbours 1 Ni at 2.39, 1 Al at 2.60, 1 Al at 2.71, 1 Al at 2.76 Å", "adatom's_Hirshfeld_moment_muB": 0.0, "atoms_around_the_adatom_A": "Mo 0.00 0.00 0.00; Al -0.31 -1.51 -1.99; Al -2.37 -0.68 0.65; Al 1.09 1.86 1.36; Al 1.31 1.36 -1.78; Al 1.97 -0.91 1.43; Al -1.65 0.94 -1.87; Al -0.20 -2.61 0.51; Al -1.55 2.15 0.52; Al 2.34 -1.21 -1.31; Ni 2.83 0.97 0.09; Al -3.13 -1.40 -1.92; Al -0.19 3.63 -1.61; Al -0.26 0.20 -4.10"}}, "in_the_other_searches": {"PBEsol": {"lowest site": {"nearest_neighbours_A": "1 Ni at 2.30, 1 Al at 2.57, 1 Al at 2.58, 1 Al at 2.59, 1 Al at 2.61, 1 Al at 2.62", "size_of_the_adatom's_moment_muB": 0.0}}, "RPBE": {"lowest site": {"nearest_neighbours_A": "1 Al at 2.56, 1 Ni at 2.56, 3 Al at 2.63, 1 Al at 2.64, 1 Al at 2.76, 1 Al at 2.87", "size_of_the_adatom's_moment_muB": 0.0}}}, "clean_surface": {"work_function_eV": {"r²SCAN+rVV10": 4.1, "PBEsol": 4.05, "RPBE": 3.95}, "top_layer's_d_band_centre_from_the_Fermi_level_eV": {"r²SCAN+rVV10": {"Ni": -1.69}}}, "free_atom": {"moment_muB": {"r²SCAN+rVV10": 6.0, "PBEsol": 6.0, "RPBE": 6.0}}, "notes_on_the_results": {"doubts": ["PBEsol converged on a lower minimum than the one given, which the search's last paths don't include, so it may have missed a lower site.", "The search met a structure in which the atom has gone beneath the surface, or displaced or reacted with its atoms, and which is 4.28 eV lower in r²SCAN+rVV10, 2.83 eV lower in PBEsol and 1.29 eV lower in RPBE. So any barriers are those of a metastable adatom, and the barrier to that structure, which wasn't calculated, may be lower.", "In PBEsol a path between sites that is lower than the hop leads down into a rearranged structure, on the corrected potential. It wasn't counted as a hop, so the atom may well sink or react before it hops, and no rates are given.", "At the lowest site one of the slab's atoms has moved by 1.1 Å, so the adatom is partly embedded or the surface has buckled under it.", "The methods give the adatom unlike spins at its lowest site, with 3.1 μB in r²SCAN+rVV10, 0.0 μB in PBEsol and 0.0 μB in RPBE.", "The clean slab takes another structure in PBEsol and RPBE than in r²SCAN+rVV10, so their values are for unlike surfaces."]}, "run_times": ["r²SCAN+rVV10 relaxation of a bulk metal in the DFT code (1 atoms): 7 s on 8 vCPUs (AMD EPYC).", "r²SCAN+rVV10 relaxation of a clean slab (64 atoms): 272 s on 16 vCPUs (AMD EPYC).", "search for sites and paths on the learned potential PET-OMat-S v1.0.0 (65 atoms): 244 s on 8 vCPUs (AMD EPYC).", "r²SCAN+rVV10 single points that steer the search in the DFT code, 15 runs (65 atoms): 34 to 184 s each on 16 vCPUs (AMD EPYC, AMD EPYC 9755, Intel Xeon, Intel Xeon 6975P-C).", "search for sites and paths on the learned potential PET-OMat-S v1.0.0, corrected to the DFT points so far, 20 runs (65 atoms): 227 to 3,178 s each on 8 vCPUs (AMD EPYC, Intel Xeon).", "search for sites and paths on the learned potential PET-OMat-S v1.0.0, corrected to the DFT points so far, 5 runs (65 atoms): 515 to 2,042 s each on 16 vCPUs (AMD EPYC, Intel Xeon).", "r²SCAN+rVV10 points that settle a minimum, and its search for lower states, in the DFT code, 5 runs (65 atoms): 291 to 571 s each on 16 vCPUs (Intel Xeon).", "r²SCAN+rVV10 points that settle a saddle, and its search for lower states, in the DFT code, 7 runs (65 atoms): 199 to 622 s each on 16 vCPUs (AMD EPYC, Intel Xeon).", "r²SCAN+rVV10 single point of a clean slab, with the search for lower states, in the DFT code (64 atoms): 575 s on 16 vCPUs (Intel Xeon).", "r²SCAN+rVV10 states of a free atom in the DFT code (1 atoms): 32 s on 8 vCPUs (AMD EPYC).", "PBEsol relaxation of a bulk metal in the DFT code (1 atoms): 5 s on 8 vCPUs (AMD EPYC).", "PBEsol relaxation of a clean slab, 2 runs (64 atoms): 25 to 374 s each on 16 vCPUs (AMD EPYC, Intel Xeon).", "PBEsol single point of a clean slab, with the search for lower states, in the DFT code (64 atoms): 83 s on 16 vCPUs (AMD EPYC).", "PBEsol states of a free atom in the DFT code (1 atoms): 10 s on 8 vCPUs (AMD EPYC).", "PBEsol points that settle a minimum, and its search for lower states, in the DFT code, 4 runs (65 atoms): 171 to 823 s each on 16 vCPUs (AMD EPYC, Intel Xeon).", "PBEsol single points that steer the search in the DFT code, 29 runs (65 atoms): 43 to 215 s each on 16 vCPUs (AMD EPYC, Intel Xeon).", "PBEsol points that settle a saddle, and its search for lower states, in the DFT code, 16 runs (65 atoms): 71 to 396 s each on 16 vCPUs (AMD EPYC, Intel Xeon).", "PBEsol single points that steer the search in the DFT code, 3 runs (65 atoms): 10 to 11 s each on one H100.", "PBEsol points that settle a saddle, and its search for lower states, in the DFT code, 4 runs (65 atoms): 43 to 77 s each on one H100.", "PBEsol points that settle a minimum, and its search for lower states, in the DFT code (65 atoms): 24 s on one H100.", "RPBE relaxation of a bulk metal in the DFT code (1 atoms): 6 s on 8 vCPUs (AMD EPYC).", "RPBE relaxation of a clean slab, 2 runs (64 atoms): 11 to 410 s each on 16 vCPUs (AMD EPYC, Intel Xeon).", "RPBE single point of a clean slab, with the search for lower states, in the DFT code (64 atoms): 134 s on 16 vCPUs (AMD EPYC 9755).", "RPBE states of a free atom in the DFT code (1 atoms): 9 s on 8 vCPUs (AMD EPYC).", "RPBE points that settle a minimum, and its search for lower states, in the DFT code, 4 runs (65 atoms): 124 to 320 s each on 16 vCPUs (AMD EPYC, Intel Xeon).", "RPBE single points that steer the search in the DFT code, 2 runs (65 atoms): 38 to 39 s each on 16 vCPUs (AMD EPYC, Intel Xeon).", "RPBE points that settle a saddle, and its search for lower states, in the DFT code (65 atoms): 168 s on 16 vCPUs (AMD EPYC).", "r²SCAN+rVV10 relaxation of a clean slab (64 atoms): 12 s on one H100.", "r²SCAN+rVV10 single point of a clean slab, with the search for lower states, in the DFT code (64 atoms): 28 s on one H100.", "PBEsol relaxation of a clean slab (64 atoms): 17 s on one H100.", "PBEsol single point of a clean slab, with the search for lower states, in the DFT code (64 atoms): 14 s on one H100.", "RPBE relaxation of a clean slab (64 atoms): 14 s on one H100.", "RPBE single point of a clean slab, with the search for lower states, in the DFT code (64 atoms): 15 s on one H100."]}